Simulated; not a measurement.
{"formula": "LaMg4Zn2", "space_group": "P4_2/mnm", "property": "optical response and colour of a metal", "method": {"name": "r²SCAN", "program": "dft", "known_error": "In our tests on 21 metals, its reflectance near 633 nm missed the measured one by 4 percentage points in the median, but by 19 to 28 in copper, TiN and AuAl₂, and in an earlier test by 38 in VN."}, "notes": ["The spectrum is that of independent particles, without local fields or spin–orbit coupling. The free electrons' damping isn't calculated, but taken as 0.1 eV. The transitions between bands are smeared by 0.1 eV, and their lifetimes, which would smooth peaks and dips, are left out.", "A reflectance is a flat surface's at normal incidence, and the colour is that of its mirror reflection in daylight. They and ε are means over polarisations. The film is free-standing and has that mean ε, and the sunlight is AM1.5G. The sphere is far smaller than the wavelength, and a value for a range is a mean over photon energy. The dip is the lowest clear local minimum from 390 to 750 nm, and its place is only rough.", "r²SCAN misplaces the f levels of La, so the transitions from or to them are unreliable.", "The lowest plasmon is taken as the first energy at which ε₁ rises through zero with an ε₂ under 2, or under 5 if that zero is sharp. The strongest peak of energy loss can lie far higher. Over 8 eV ε₁ often grazes zero, so the plasmon can be many eV wide, and another zero could have counted. Its energy hasn't been tested against measurement."], "caution": "The crystal's structure or ground state is in some doubt; see the notes after the results.", "values": {"unscreened_plasma_energy_of_free_electrons_eV": 3.42, "least_unscreened_plasma_energy_over_polarisations_eV": 3.26, "polarisation_of_plasmon_and_onset": "along c", "lowest_plasmon_eV": 11.42, "interband_onset_eV": null, "reflectance_percent": {"450 nm": 63, "550 nm": 73, "633 nm": 75, "650 nm": 75}, "permittivity_at_633_nm": {"ε1": -20, "ε2": 20}, "dip_in_reflectance": {"wavelength_nm": 410, "reflectance_percent": 60}, "interband_ε2": {"0.5 eV": 102, "0.75 eV": 65, "1 eV": 48, "1.25 eV": 44, "1.5 eV": 39, "2 eV": 18, "3 eV": 9.8, "5 eV": 3.8}, "plasmonic_quality_−ε1/ε2_at_633_nm": 0.97, "colour_CIELAB": {"L*": 88, "a*": -1, "b*": 8, "C*": 8}, "sunlight_absorbed_by_an_opaque_piece_percent": 29, "daylight_through_a_10_nm_film_percent": 25, "width_of_hyperbolic_range_eV": 0.0, "absorption_of_a_small_sphere_in_water_um2_per_um3": {"400 to 700 nm": 17, "700 to 1350 nm": 3.3}, "mean_interband_ε2_from_800_to_2500_nm": 56}, "structure": {"cell": {"a": 8.352, "c": 4.518}, "sites": [["La", "2a", 0, 0, 0], ["Mg", "8i", 0.1608, 0.5899, 0], ["Zn", "4f", 0.2864, 0.2864, 0]], "relaxed_in": "r²SCAN", "starting_structure": "a calculated one from the Alexandria database"}, "ground_state": {"method": "r²SCAN", "program": "dft", "energy_above_hull_meV_per_atom": 18, "magnetic_order": "none"}, "notes_on_the_results": {"notes": ["The free electrons' plasma energy is 3.42 eV (3.3 across c and 3.7 along c). The plasmon is given for light polarised along c, where the crystal conducts best. With the transitions between bands, the lowest plasmon lies at 11.42 eV, where that polarisation's ε₁ rises through zero and ε₂, with the free electrons' part, is 0.22.", "For light polarised along c, the ε₂ of the transitions between bands is already over 1 at 0.3 eV, the lowest energy that is looked at, so no onset is given. A clear window, in which it stays under 1 just above the plasmon, is looked for only where the plasmon lies under 5 eV.", "The absorption of a small sphere of it in water has no strong, clear peak between 0.5 and 5 eV, but rises to 139 μm² per μm³ by 5 eV. The sphere's plasmon needs ε₁ near −3.5 and a small ε₂.", "The remaining notes are on the crystal's structure and ground state.", "Another structure of this formula, one from Alexandria in space group Cmmm, lies 15 meV per atom below the crystal."]}, "run_times": {"this_property": ["r²SCAN single point with independent-particle optics (14 atoms, 180 k-points, 45-point k-mesh for the optics, 189 bands, k·p interpolation between the k-points): 2.2 min on 4 vCPUs (Intel Xeon)."]}}